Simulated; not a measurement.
{"material": "amorphous Ge₁₃Se₆₅Te₂₂", "nominal_atomic_percent": {"Ge": 13.0, "Se": 65.0, "Te": 22.0}, "how_its_cells_were_made": "A learned potential (a NEP) cooled 6 melts of about 100 atoms (starting temperature 1200 K) at 0.7 K/ps, under 0.3 GPa, and another, PET-MAD, annealed them. VASP, in r²SCAN+rVV10 without spin, then relaxed each glass's atoms and volume at 0 K. The melts were cooled under a load, which was chosen to bring six trial glasses near their measured densities. So fast a quench leaves more disorder than a real glass has, and the composition may really crystallise or unmix.", "cell": "Number 6 of 6. One cell's values scatter about the glass's.", "atoms_in_the_cell": {"Ge": 13, "Se": 65, "Te": 22}, "structure": {"method": "A learned potential's quench, last relaxed in r²SCAN+rVV10 by our DFT code.", "cubic_cell_side_angstrom": 14.605, "positions_angstrom": {"Ge": [[0.99, 12.03, 2.21], [4.73, 6.93, 1.85], [3.87, 9.81, 7.35], [12.59, 12.43, 4.3], [1.22, 5.87, 1.72], [7.21, 6.68, 4.13], [7.2, 6.55, 7.21], [9.74, 11.03, 11.43], [12.0, 1.83, 6.96], [10.96, 5.69, 11.26], [12.24, 9.85, 9.13], [12.56, 2.45, 10.73], [3.45, 13.54, 4.58]], "Se": [[6.16, 8.48, 2.92], [1.88, 4.97, 14.21], [7.86, 5.3, 2.3], [4.56, 11.54, 3.87], [11.35, 5.35, 3.15], [12.47, 0.3, 11.72], [5.28, 4.49, 12.61], [10.09, 7.05, 9.49], [6.02, 1.27, 11.33], [8.5, 3.1, 14.52], [7.26, 12.86, 9.17], [1.57, 14.11, 3.16], [9.71, 6.37, 13.18], [0.32, 3.86, 2.6], [11.52, 13.75, 2.64], [11.95, 7.65, 8.19], [13.61, 2.36, 8.63], [1.96, 14.5, 10.8], [3.78, 7.68, 8.48], [0.65, 12.56, 11.03], [2.88, 13.42, 6.83], [2.2, 10.34, 5.8], [13.32, 6.05, 11.35], [4.51, 1.7, 0.07], [5.62, 5.74, 5.64], [10.29, 8.29, 2.9], [12.65, 7.45, 0.1], [11.5, 2.97, 3.0], [5.92, 6.71, 12.99], [4.13, 7.63, 14.24], [10.43, 3.39, 11.02], [2.8, 10.6, 1.59], [14.25, 3.89, 11.7], [7.48, 4.9, 8.93], [13.65, 13.72, 6.04], [10.15, 10.95, 9.11], [10.4, 3.6, 6.78], [12.97, 9.38, 11.36], [3.41, 11.28, 9.15], [2.6, 0.36, 14.5], [10.78, 11.29, 5.31], [13.59, 12.95, 9.44], [1.36, 1.19, 12.68], [13.52, 1.34, 5.19], [3.01, 2.21, 4.94], [14.05, 10.75, 3.48], [1.86, 4.25, 7.7], [10.7, 14.55, 7.55], [6.87, 8.61, 8.4], [7.98, 13.37, 3.56], [14.53, 7.85, 1.56], [8.85, 13.14, 12.08], [3.6, 11.45, 12.75], [8.24, 9.31, 12.04], [11.78, 10.95, 12.7], [8.93, 7.21, 5.68], [5.61, 4.72, 1.96], [0.07, 12.47, 0.04], [7.09, 1.1, 6.53], [8.65, 1.27, 1.44], [6.22, 0.53, 13.58], [2.79, 6.86, 3.2], [11.21, 9.1, 0.83], [4.81, 0.88, 4.22], [6.13, 9.85, 6.53]], "Te": [[5.25, 3.59, 8.58], [9.3, 12.35, 14.49], [1.22, 7.67, 8.58], [10.65, 4.6, 0.17], [0.85, 7.9, 5.92], [6.12, 12.58, 2.06], [11.36, 0.76, 13.95], [7.07, 13.11, 6.62], [0.44, 4.79, 5.72], [3.91, 9.55, 11.03], [7.45, 10.31, 14.35], [5.1, 13.75, 10.2], [12.11, 5.43, 5.64], [14.3, 3.6, 0.02], [2.53, 1.55, 7.38], [1.62, 10.3, 13.91], [3.69, 4.65, 10.61], [13.4, 0.28, 1.27], [9.23, 10.7, 3.35], [14.1, 11.07, 7.78], [9.24, 2.14, 3.8], [8.86, 1.57, 8.3]]}}, "density": {"method": "The volume that VASP's r²SCAN+rVV10 gave after the learned potential's quench.", "known_error": "It was about 4% under the measured density in 32 chalcogenide glasses and films.", "g_per_cm3": 4.74}, "thermal_conductivity": {"method": "Calculated by the harmonic theory of Allen and Feldman, in r²SCAN+rVV10 without spin, by our plane-wave PAW DFT code. That relaxed the cell's atoms again at its volume, to 0.003 eV/Å, and found its force constants by perturbation theory, at 300 eV and Γ. They were interpolated to 4×4×4 wavevectors. The long-ranged forces of the Born charges are left out in this cell, and the levels there are smeared by 0.05 eV. A mode's diffusivity sums its couplings to the others by the heat flux, and we gave that sum's delta function a Gaussian's standard deviation of 0.33 meV, which is four spacings of the lower half of the modes. The modes have Bose–Einstein statistics, and the structure is frozen at every temperature. Anharmonicity, the long free paths of sound waves, any electrons' heat and a film's interfaces are left out.", "known_error": "It usually reads low, and it failed its check on changes. For about 35 chalcogenide glasses and films at room temperature, it gave a median of about 0.75 of the measured value, and 0.6 to 1.15 for eight in ten. Most bulk selenides read about 0.7, as did Ge₂Sb₂Te₅, the best-measured film, while one laboratory's films and two Te-rich glasses mostly read high. It followed the changes among bulk Ge–Ga–Se glasses, but among like tellurides it did worse than assuming none. Other temperatures are unchecked, and many such glasses soften or crystallise below 600 K.", "cautions": ["Some of these results are doubtful; see the notes after them."], "at_300_k_w_per_m_k": 0.132, "along_x_y_and_z_at_300_k_w_per_m_k": [0.113, 0.137, 0.146], "by_temperature_w_per_m_k": {"100 K": 0.124, "150 K": 0.129, "200 K": 0.13, "250 K": 0.131, "300 K": 0.132, "400 K": 0.132, "500 K": 0.133, "600 K": 0.133}, "notes_on_the_results": {"cautions": ["In this cell, some interpolated modes away from Γ are imaginary, and are left out.", "Its response to a field was very uneven, or off by over 10% by the program's estimate, so it was run again without the field."]}}, "run_times": ["r²SCAN+rVV10 relaxation, perturbation theory with a field and Allen–Feldman sums in our DFT code (100 atoms): 1,060 s on 16 vCPUs (AMD EPYC).", "r²SCAN+rVV10 relaxation, perturbation theory and Allen–Feldman sums in our DFT code (100 atoms): 987 s on 16 vCPUs (AMD EPYC)."]}